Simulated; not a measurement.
{"formula": "SrZn3Ga2", "space_group": "C2/m", "property": "optical response and colour of a metal", "method": {"name": "r²SCAN", "program": "dft", "known_error": "In our tests on 21 metals, its reflectance near 633 nm missed the measured one by 4 percentage points in the median, but by 19 to 28 in copper, TiN and AuAl₂, and in an earlier test by 38 in VN."}, "notes": ["The spectrum is that of independent particles, without local fields or spin–orbit coupling. The free electrons' damping isn't calculated, but taken as 0.1 eV. The transitions between bands are smeared by 0.1 eV, and their lifetimes, which would smooth peaks and dips, are left out.", "A reflectance is a flat surface's at normal incidence, and the colour is that of its mirror reflection in daylight. They and ε are means over polarisations. The film is free-standing and has that mean ε, and the sunlight is AM1.5G. The sphere is far smaller than the wavelength, and a value for a range is a mean over photon energy. The dip is the lowest clear local minimum from 390 to 750 nm, and its place is only rough.", "The lowest plasmon is taken as the first energy at which ε₁ rises through zero with an ε₂ under 2, or under 5 if that zero is sharp. The strongest peak of energy loss can lie far higher. Over 8 eV ε₁ often grazes zero, so the plasmon can be many eV wide, and another zero could have counted. Its energy hasn't been tested against measurement."], "values": {"unscreened_plasma_energy_of_free_electrons_eV": 4.46, "least_unscreened_plasma_energy_over_polarisations_eV": 3.7, "polarisation_of_plasmon_and_onset": "in the direction in which the crystal conducts best", "lowest_plasmon_eV": 12.2, "interband_onset_eV": null, "reflectance_percent": {"450 nm": 62, "550 nm": 60, "633 nm": 59, "650 nm": 59}, "permittivity_at_633_nm": {"ε1": -2.5, "ε2": 24}, "dip_in_reflectance": {"wavelength_nm": 670, "reflectance_percent": 58}, "interband_ε2": {"0.5 eV": 64, "0.75 eV": 33, "1 eV": 38, "1.25 eV": 31, "1.5 eV": 28, "2 eV": 24, "3 eV": 15, "5 eV": 4.8}, "plasmonic_quality_−ε1/ε2_at_633_nm": 0.1, "colour_CIELAB": {"L*": 82, "a*": 0, "b*": -2, "C*": 2}, "sunlight_absorbed_by_an_opaque_piece_percent": 37, "daylight_through_a_10_nm_film_percent": 18, "width_of_hyperbolic_range_eV": 0.0, "absorption_of_a_small_sphere_in_water_um2_per_um3": {"400 to 700 nm": 12, "700 to 1350 nm": 4.8}, "mean_interband_ε2_from_800_to_2500_nm": 36}, "structure": {"cell": {"a": 15.846, "b": 4.178, "c": 7.746, "beta": 113.9}, "sites": [["Sr", "4i", 0.1523, 0, 0.0748], ["Zn", "4i", 0.0322, 0, 0.3691], ["Zn", "4i", 0.3163, 0, 0.5539], ["Zn", "4i", 0.4072, 0, 0.3317], ["Ga", "4i", 0.1889, 0, 0.6768], ["Ga", "4i", 0.4788, 0, 0.8242]], "relaxed_in": "r²SCAN", "starting_structure": "a calculated one from the Alexandria database"}, "ground_state": {"method": "r²SCAN", "program": "dft", "energy_above_hull_meV_per_atom": 68, "magnetic_order": "none"}, "notes_on_the_results": {"notes": ["The free electrons' plasma energy is 4.46 eV (5.5 along b, 4.0 at 3° from a and 3.7 nearly perpendicular to the ab plane). The plasmon is given for light polarised in the direction in which the crystal conducts best. With the transitions between bands, the lowest plasmon lies at 12.20 eV, where that polarisation's ε₁ rises through zero and ε₂, with the free electrons' part, is 0.47.", "For light polarised in the direction in which the crystal conducts best, the ε₂ of the transitions between bands is already over 1 at 0.3 eV, the lowest energy that is looked at, so no onset is given. A clear window, in which it stays under 1 just above the plasmon, is looked for only where the plasmon lies under 5 eV.", "At 633 nm, by axis, ε is −10 + 27i at 10° from a, −5.2 + 27i along b and 7.6 + 19i nearly perpendicular to the ab plane. Depending on the polarisation, the reflectance runs from 49 to 66%, a contrast of 17 points.", "The absorption of a small sphere of it in water has no strong, clear peak between 0.5 and 5 eV, but rises to 89 μm² per μm³ by 5 eV. The sphere's plasmon needs ε₁ near −3.5 and a small ε₂.", "From 1.21 eV to 2.52 eV, ε₁ is negative for one polarisation and positive for another, and that is the widest of several such stretches. But to count as hyperbolic it has to be larger in size than ε₂ in both, and no such range is 0.05 eV wide. Within that stretch it comes nearest at 2.04 eV, where ε is −9.7 + 25i at 8° from a and 8.4 + 20i nearly perpendicular to the ab plane."]}, "run_times": {"this_property": ["r²SCAN single point with independent-particle optics (12 atoms, 288 k-points, 152 bands, k·p interpolation between the k-points): 85 s on 16 vCPUs (AMD EPYC)."]}}